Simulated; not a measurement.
{"formula": "SrCaP2", "space_group": "P-62m", "property": "point defect", "of": {"defect": "Ge on P's site", "site": ["P", "2e", 0, 0, 0.194]}, "method": {"name": "r²SCAN+rVV10 supercell at one k-point, searched from several starting structures in PBEsol, corrected for its size, and set against HSE06's band edges", "program": "VASP 6.6.1, with our DFT code for the band edges and the permittivity, and pydefect 0.10.1 for the correction", "known_error": "Twenty-four acceptors' levels were 0.26 eV from measured ones on average, and mostly too deep; formation energies were 0.5 eV off for Schottky and Frenkel pairs, nearly all in halides, and a like calculation of neutral oxygen vacancies was 0.8 eV off."}, "notes": ["Charges from +3 to −1 were calculated, in a supercell of 48 atoms whose images lie 9.8 Å apart. There, at one mean-value k-point, away from Γ, VASP relaxed 15 defect structures with PBEsol, and then, with r²SCAN+rVV10, the best at each charge that the defect held. A relaxation stops, often at its first step in the second functional, once it is predicted to gain under 4 meV more in the first or 8 meV in the second, and that gain is counted. One that runs out of steps may have up to 50 meV left. The size correction (after Kumagai and Oba) uses a static permittivity of 9.7 to 14.4 by axis. Of two sites it is on the one that is lowest at a charge of −1, by 0.17 eV in PBEsol. Its other charges were started only there, and on another site its levels may differ."], "caution": "Some of these results are doubtful; see the notes after them.", "structure": {"cell": {"a": 7.794, "c": 5.924}, "sites": [["Sr", "3f", 0.3618, 0, 0], ["Ca", "3g", 0.6927, 0, 0.5], ["P", "2e", 0, 0, 0.194], ["P", "4h", "1/3", "2/3", 0.3093]], "relaxed_in": "r²SCAN+rVV10", "starting_structure": "a calculated one, made by putting other elements into a structure from the Materials Project or the Crystallography Open Database and relaxing it with the learned potential PET-OMat"}, "values": {"host_band_gap_eV": 1.14, "stable_charges": [1, 0, -1], "transition_levels": [{"charges": "+1/0", "above_valence_band_eV": 0.17, "below_conduction_band_eV": 0.96}, {"charges": "0/-1", "above_valence_band_eV": 0.57, "below_conduction_band_eV": 0.56}], "formation_energy_with_fermi_level_at_valence_band_top_eV": {"+2": 1.7, "+1": 1.2, "0": 1.38, "-1": 1.95}, "formation_energy_with_fermi_level_in_mid_gap_eV": 1.38, "growth_for_these_energies": {"favours_the_defect": "most", "chemical_potentials_from_elements_at_0_K_eV": {"Ge": -0.34, "P": -0.76}, "in_equilibrium_with": ["solid CaP from the Materials Project", "solid Sr₂Ca₃P₄ (structure by analogy)", "solid Sr₄GeP₄ from the Materials Project"]}, "unpaired_electrons": {"+1": 2, "0": 1, "-1": 0}, "capture_of_a_carrier": {"charge_before": -1, "captures": "hole", "zero_phonon_line_eV": 0.57, "relaxation_energy_eV": 0.21, "mean_phonon_energy_meV": 29, "huang_rhys_factor": 7.4, "classical_barrier_to_nonradiative_capture_eV": 0.15, "emission_peak_if_radiative_eV": 0.36, "emission_width_at_300_K_eV": 0.26}}, "ground_state": {"method": "r²SCAN+rVV10", "program": "our DFT code", "energy_above_hull_meV_per_atom": 0, "magnetic_order": "none"}, "notes_on_the_results": {"notes": ["Aligned by the mean electrostatic potential, HSE06's valence-band top lies 0.24 eV below r²SCAN+rVV10's, and its conduction-band bottom 0.19 eV above r²SCAN+rVV10's, whose gap is 0.71 eV with the supercell's settings. Unless it is said below, a deep level stays put while those edges move, so its depth changes by that edge's shift.", "At a charge of −1, it has 1 P at 2.44 Å, where P had 1 P at 2.30 Å. At a charge of 0, with one unpaired electron and 42% of the atoms' spin on one Ge, it has 1 P at 2.37 Å, where P had 1 P at 2.30 Å. At a charge of +1, with two unpaired electrons and 36% of the atoms' spin on one Ge, it has 1 P at 2.32 Å, where P had 1 P at 2.30 Å.", "At a charge of −1 the defect can capture a hole from the valence-band top, which frees 0.57 eV. The atoms then move, by 1.4 amu^½ Å in mass-weighted distance, and give 0.21 eV to phonons, so the emission peaks at 0.36 eV. Of that relaxation, 0.09 eV is the correction for the cell's size, mostly for the ions' polarisation beyond it. The motion and its forces are only those within the cell. By the forces that set off that motion, the phonons' mean energy is 29 meV, and so the Huang–Rhys factor is 7.4. That makes the band 0.19 eV wide at half its height in the cold, and 0.26 eV at 300 K. The two states' parabolas cross 0.15 eV up, which is the classical barrier to capture without light. Any error in HSE06's gap passes into these energies. Stiff modes rule the phonons' mean energy, so the Huang–Rhys factor is a lower bound. In our tests in GaN, this method's emission peaks were 0.15 to 0.9 eV too low.", "These numbers aren't settled, and are only for information. With the Fermi level at the valence-band top, the formation energy came out at 2.40 eV at a charge of +3.", "At a charge of +2, where it isn't stable, the last carriers may be the band's own, which only so small a cell holds near the defect. The level (+1/0) lies inside r²SCAN's own valence band, and would leave the gap if it moved with that edge to HSE06's. Each charge's spin was chosen at a k-point that splits degenerate levels, and in PBEsol unless another came close there, so a higher one may be the true one. Only the nearest neighbours are listed, so longer bonds may be left out.", "The remaining notes are on the crystal's structure and ground state.", "At its size, the gap in r²SCAN+rVV10 is typically 20 to 40% too narrow, by our tests, and can be under half the real one."]}, "run_times": {"this_property": ["Our DFT code, r²SCAN single point, 2 runs (12 atoms): 8 s (36 k-points) and 18 s (175 k-points) on 4 vCPUs (AMD EPYC).", "Our DFT code, r²SCAN single point with band energies (12 atoms, 96 k-points, bands at 65 k-points): 12 s on 16 vCPUs (AMD EPYC).", "Our DFT code, r²SCAN single point with band energies, 2 runs (12 atoms, 96 k-points): 12 s (bands at 6 k-points) and 19 s (bands at 22 k-points) on 4 vCPUs (AMD EPYC).", "Our DFT code, HSE06 single point with band energies (12 atoms, 80 k-points, bands at 6 k-points): 1.9 min on 16 vCPUs (Intel Xeon).", "Our DFT code, r²SCAN single point with band energies (12 atoms, 80 k-points, bands at 4 k-points): 12 s on 4 vCPUs (Intel Xeon).", "Our DFT code, r²SCAN DFPT Γ-point phonons, permittivity and Born charges with their ground state (12 atoms, 96 k-points, further k-points of its own for the field's response): 1.7 min on 16 vCPUs (Intel Xeon).", "pydefect, finite-size charge corrections, 37 runs: 2 to 3 s each on 4 vCPUs, summing to 81 s.", "Its runs, timed or not, include those on the perfect crystal, and any on an element, but not those behind its hull of competing phases."]}}